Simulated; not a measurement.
{"formula": "Hf3N4", "space_group": "I-43d", "property": "surface energy and band edges", "of": {"face": "(3 2 1)", "terminations": ["N (out of HfN2), with HfN (out of HfN2) at 0.90 Å and Hf2N2 at 1.13 Å beneath it as cut", "N (out of HfN2), with Hf at 0.47 Å, HfN (out of HfN2) at 0.91 Å and 2 N at 1.16 Å beneath it as cut"]}, "method": {"name": "r²SCAN on a slab", "program": "dft"}, "notes": ["The cut isn't flat, but goes round some atoms.", "The cut breaks 35.6 Hf–N (2.19 to 2.46 Å) bonds per nm², for the two new faces together.", "The slab's two sides differ, so its energy and stress are their means, and any pair of numbers is in the order of the terminations.", "The slab is bare and stoichiometric. A learned potential (PET-OMat) chose its cut.", "The values leave out spin–orbit coupling.", "The remaining notes are on the crystal's structure and ground state.", "The measured crystal that matches it was made under high pressure, and may be only metastable at normal pressure.", "A real form can lie above another if it is made at high pressure or temperature. DFT can also misrank two forms, as r²SCAN puts rutile above anatase, and hcp Co above bcc.", "The gap in r²SCAN is typically 20 to 30% too narrow, by our tests.", "With spin–orbit coupling a gap in r²SCAN is usually too narrow, so it needn't be nearer the real one than the gap without."], "caution": "Some of these results are doubtful; see the notes after them.", "values": {"mean_surface_energy_J_per_m2": null, "ionisation_energy_eV": null, "electron_affinity_eV": null}, "structure": {"cell": {"a": 6.708}, "sites": [["Hf", "12a", 0.375, 0, 0.25], ["N", "16c", 0.0649, 0.0649, 0.0649]], "relaxed_in": "r²SCAN", "starting_structure": "a measured one from the Crystallography Open Database", "slab": {"atoms": 126, "thickness_A": 16.1, "surface_cell": {"a": 5.81, "b": 14.62, "gamma": 97.6}}}, "ground_state": {"method": "r²SCAN", "program": "dft", "energy_above_hull_meV_per_atom": 87, "magnetic_order": "none"}, "notes_on_the_results": {"notes": ["As cut, the slab has an electric field inside, from a polar cut or from charge that passes between its sides, and it wasn't relaxed. Another termination of this face needn't have one. Such a field tilts a slab's levels, and makes its energy depend on its thickness. So its figures are unreliable, and none is given as a value.", "The remaining notes are on the crystal's structure and ground state.", "The crystal lies 87 meV per atom above another structure of this formula, one from OQMD in space group C2/m."], "on_the_method": {"known_error": "None applies, since it gives no value."}}, "run_times": {"this_property": ["The learned potential PET-OMat, first guess at the structure, which DFT may not use (14 atoms): 13 s on 4 vCPUs (Intel Xeon).", "The learned potential PET-OMat, screening and relaxations of candidate slabs, 4 runs (at most 128 atoms): from 1.9 min (1 face) to 3.6 min (8 faces) on 16 vCPUs (AMD EPYC), summing to 10 min.", "r²SCAN single point, 15 runs: from 26 s (56 atoms, 9 k-points, cell with vacuum) to 17 min (126 atoms, 40 k-points, cell with vacuum) on 16 vCPUs, summing to 56 min.", "r²SCAN single point, 6 runs: from 16 s (14 atoms, 72 k-points) to 3.6 min (14 atoms, 1,620 k-points) on 4 vCPUs (AMD EPYC), summing to 8.2 min.", "r²SCAN relaxation in a fixed cell, 4 runs (cell with vacuum): from 46 s (56 atoms, 9 k-points, 7 steps) to 6.3 min (140 atoms, 12 k-points, 6 steps) on 16 vCPUs (AMD EPYC), summing to 10 min.", "r²SCAN single point with band energies, 2 runs (cell with vacuum): 2.1 min (84 atoms, 9 k-points, bands at 16 k-points) and 8.0 min (140 atoms, 15 k-points, bands at 14 k-points) on 16 vCPUs (AMD EPYC).", "r²SCAN single point with band energies, 2 runs (14 atoms, bands at 1 k-point): 8 s (4×4×4 k-mesh) and 10 s (5×5×5 k-mesh) on 4 vCPUs (AMD EPYC).", "HSE06 single point with band energies (14 atoms, 5×5×5 k-mesh, bands at 1 k-point): 63 s on 16 vCPUs (AMD EPYC).", "HSE06 single point (84 atoms, 6 k-points, cell with vacuum): 62 min on 32 vCPUs (AMD EPYC).", "HSE06 single point (56 atoms, 4 k-points, cell with vacuum): 16 min on 16 vCPUs (AMD EPYC).", "Together these used 61 vCPU-hours.", "These runs were for 6 cuts of its faces together."]}}